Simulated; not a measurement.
{"formula": "RhSe2", "space_group": "Pa-3", "property": "relaxed structure and ground state", "method": {"name": "r²SCAN+D3", "program": "dft", "in_general": "The crystal is relaxed with density functional theory in a plane-wave PAW code, using r²SCAN+D3, with spin. That is r²SCAN, a meta-GGA functional, with the D3(BJ) correction for dispersion forces. DFT starts from a learned potential's guess (PET-MAD or PET-OMat) where that lies near the starting structure, and from the starting structure too where the guess goes far. A few collinear magnetic orders are tried wherever a moment survives, and the relaxation keeps the starting symmetry unless such an order lowers it. All this is at 0 K, for perfectly ordered crystals, without zero-point energy, spin–orbit coupling or a Hubbard U. D3 adds an attraction between pairs of atoms, whose strength goes by their elements and their numbers of neighbours. It is used with Becke–Johnson damping and without its three-body term. D4 has one, but its pair terms differ too, since they depend on charges and have other fitted numbers. In the binding between layers, chains or molecules, that difference outweighed the triples in about half of 38 crystals that we compared. For some elements the pairs' strength can change abruptly with the number of neighbours, which put steps of up to 75 meV per atom in the energies of their measured crystals as we scaled the cells. Such steps turned up with Cr, Mn, Fe, Co, Ni, Ge, Mo, Tc, Ru, Pd, In, Sn, W, Re, Tl and Pb, though seldom with some of them."}, "structure": {"cell": {"a": 6.018}, "sites": [["Rh", "4a", 0, 0, 0], ["Se", "8c", 0.3773, 0.3773, 0.3773]], "relaxed_in": "r²SCAN+D3", "starting_structure": "a calculated one from the Materials Project", "before_relaxation": {"space_group": "Pa-3", "cell": {"a": 6.05}, "sites": [["Rh", "4a", 0, 0, 0], ["Se", "8c", 0.3773, 0.3773, 0.3773]]}}, "values": {"volume_Å3_per_atom": 18.16, "density_g_per_cm3": 7.95, "formation_energy_eV_per_atom": -0.481, "band_gap_eV": 0.0, "magnetic_order": "none"}, "notes_on_the_results": {"notes": ["Relaxed RhSe₂: space group Pa-3, 12 atoms in the primitive cell, 18.16 Å³ per atom, 7.95 g/cm³", "Neighbours: Rh has 6 Se at 2.50 Å [RhSe₆ octahedron, angles 85 to 95°]. Se has 3 Rh at 2.50 Å and 1 Se at 2.56 Å.", "Formation energy: −0.481 eV per atom, from fcc Rh (space group Fm-3m) and trigonal Se (space group P3_121).", "Magnetism: no moments. No lower state came from starting with parallel or opposed spins.", "Band gap (r²SCAN+D3): none, so it is a metal. The density of states at the Fermi level, averaged over about 0.1 eV, is 0.75 per eV per atom."]}, "run_times": {"this_calculation": ["r²SCAN+D3 single point, 6 runs (12 atoms): from 5 s (128 k-points, light settings) to 16 s (128 k-points, spin-polarised, light settings) on 4 vCPUs (AMD EPYC), summing to 64 s.", "r²SCAN+D3 single point, 4 runs (spin-polarised, light settings): from 9 s (12 atoms, 128 k-points) to 20 s (24 atoms, 64 k-points) on 16 vCPUs, summing to 64 s.", "r²SCAN+D3 relaxation (12 atoms, 250 k-points, 5 steps): 7 s on 16 vCPUs (Intel Xeon).", "r²SCAN+D3 single point with band energies (12 atoms, 250 k-points, bands at 69 k-points): 5 s on 16 vCPUs (AMD EPYC).", "s-dftd3, D3 dispersion energies at several volumes (12 atoms): 1 s on 4 vCPUs (AMD EPYC).", "Together these used 25 vCPU-minutes."]}}